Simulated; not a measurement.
{"formula": "Mo2Se3S", "space_group": "P3m1", "property": "surface energy and band edges", "of": {"face": "(0 0 0 1)", "terminations": ["Se, with Mo at 1.67 Å, Se at 3.34 Å and Se at 6.58 Å beneath it as cut", "S, with Mo at 1.51 Å beneath it as cut"]}, "method": {"name": "r²SCAN+rVV10 on a slab", "program": "dft"}, "notes": ["The cut breaks no bond between nearest neighbours.", "The slab's two sides differ, so its energy and stress are their means, and any pair of numbers is in the order of the terminations.", "The slab is bare and stoichiometric. A learned potential (PET-OMat) chose its cut."], "caution": "Some of these results are doubtful; see the notes after them.", "structure": {"cell": {"a": 3.271, "c": 12.923}, "sites": [["Mo", "1a", 0, 0, 0], ["Mo", "1b", "1/3", "2/3", 0.4902], ["Se", "1a", 0, 0, 0.361], ["Se", "1a", 0, 0, 0.6193], ["Se", "1b", "1/3", "2/3", 0.8699], ["S", "1b", "1/3", "2/3", 0.117]], "relaxed_in": "r²SCAN+rVV10", "starting_structure": "a calculated one from the Open Quantum Materials Database", "slab": {"atoms": 12, "thickness_A": 25.8, "surface_cell": {"a": 3.27, "b": 3.27, "gamma": 120.0}}}, "values": {"mean_surface_energy_J_per_m2": null, "ionisation_energy_eV": null, "electron_affinity_eV": null}, "ground_state": {"method": "r²SCAN+rVV10", "program": "dft", "energy_above_hull_meV_per_atom": 7, "magnetic_order": "none"}, "notes_on_the_results": {"notes": ["As cut, the slab has an electric field inside, from a polar cut or from charge that passes between its sides, and it wasn't relaxed. Another termination of this face needn't have one. Such a field tilts a slab's levels, and makes its energy depend on its thickness. So its figures are unreliable, and none is given as a value.", "The remaining notes are on the crystal's structure and ground state.", "At its size, the gap in r²SCAN+rVV10 is typically 20 to 40% too narrow, by our tests, and can be under half the real one."], "on_the_method": {"known_error": "None applies, since it gives no value."}}, "run_times": {"this_property": ["The learned potential PET-OMat, first guess at the structure, which DFT may not use (6 atoms): 8 s on 4 vCPUs (Intel Xeon).", "The learned potential PET-OMat, screening and relaxations of candidate slabs (at most 128 atoms, 13 faces): 2.8 min on 16 vCPUs (Intel Xeon).", "r²SCAN+rVV10 single point, 3 runs: from 7 s (6 atoms, 243 k-points) to 20 s (12 atoms, 81 k-points, cell with vacuum) on 4 vCPUs (AMD EPYC), summing to 39 s.", "r²SCAN+rVV10 single point with band energies, 2 runs (6 atoms, bands at 1 k-point): 8 s (144 k-points) and 9 s (225 k-points) on 4 vCPUs (AMD EPYC).", "HSE06 single point with band energies (6 atoms, 144 k-points, bands at 2 k-points): 25 s on 16 vCPUs (AMD EPYC).", "HSE06 single point (6 atoms, 144 k-points): 29 s on 16 vCPUs (AMD EPYC).", "Together these used 63 vCPU-minutes.", "These runs were for 2 cuts of its faces together."]}}